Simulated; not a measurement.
{"formula": "Y2PtGa2", "space_group": "C2/m", "property": "plasma frequency and Fermi velocity", "method": {"name": "r²SCAN", "program": "The DFT code and BoltzTraP2 26.3.1", "known_error": "In our tests on 28 metals, its plasma frequencies missed the measured ones by 13% in the median and were mostly too high, most of all in the magnets Fe and FeSn, at 1.7 and 2.6 times the measured."}, "notes": ["BoltzTraP2 interpolated the bands from 796 irreducible k-points. The sums over the Fermi surface are at 300 K, without spin–orbit coupling. The plasma frequency is Drude's, unscreened. All electrons are taken to have one mean free path λ, which isn't calculated. Correlations that make electrons heavier are left out."], "structure": {"cell": {"a": 10.609, "b": 4.311, "c": 10.482, "beta": 116.99}, "sites": [["Y", "4i", 0.0088, 0, 0.329], ["Y", "4i", 0.1878, 0, 0.1169], ["Pt", "4i", 0.2741, 0, 0.662], ["Ga", "4i", 0.3543, 0, 0.4472], ["Ga", "4i", 0.4761, 0, 0.1111]], "relaxed_in": "r²SCAN", "starting_structure": "a calculated one from the Alexandria database"}, "values": {"plasma_frequency_eV": 3.03, "rms_fermi_velocity_1e5_m_per_s": 4.28, "resistivity_times_mean_free_path_1e-16_ohm_m2": 24.8, "lowest_plasma_frequency_eV": 1.87, "highest_plasma_frequency_eV": 4.09, "resistivity_times_mean_free_path_along_best_axis_1e-16_ohm_m2": 14.2, "resistivity_times_mean_free_path_along_worst_axis_1e-16_ohm_m2": 55.3}, "ground_state": {"method": "r²SCAN", "program": "dft", "energy_above_hull_meV_per_atom": 16, "magnetic_order": "none"}, "notes_on_the_results": {"notes": ["The plasma frequency is 4.09 eV along b, 2.72 along a and 1.87 normal to the ab plane, with a root mean square of 3.03. On their own k-mesh, these sums have 0.41 states per eV and atom at the Fermi level.", "The resistivity times λ is 14.2 × 10⁻¹⁶ Ω m² along b, 30.7 at 5° from a and 55.3 at 5° from the normal to the ab plane, with a harmonic mean of 24.8."]}, "run_times": {"this_property": ["r²SCAN single point with band energies, 5 runs (10 atoms, 240 k-points): from 12 s (bands at 128 k-points) to 27 s (bands at 320 k-points) on 16 vCPUs (AMD EPYC), summing to 1.8 min.", "BoltzTraP2, band interpolation and Boltzmann transport, 3 runs (10 atoms, 7 bands): from 3 s (263 irreducible k-points) to 7 s (796 irreducible k-points) on 4 vCPUs (AMD EPYC), summing to 14 s.", "Together these used 29 vCPU-minutes."]}}